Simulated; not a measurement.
{"material": "Ca₀.₅Pb₀.₅TiO₃/LaAl₀.₂₅Sc₀.₇₅O₃ on Ca₀.₅Pb₀.₅TiO₃(001)", "family": "junctions of perovskite oxides", "design": {"substrate": "Ca0.5Pb0.5TiO3", "face": "001", "first": "Ca0.5Pb0.5TiO3", "second": "LaAl0.25Sc0.75O3"}, "junction": "Ca₀.₅Pb₀.₅TiO₃/LaAl₀.₂₅Sc₀.₇₅O₃ on Ca₀.₅Pb₀.₅TiO₃(001)", "structure": "perovskite", "substrate": "Ca₀.₅Pb₀.₅TiO₃", "face": "(001)", "method": {"program": "dft", "version": "0.2.0 for most permittivities and relaxations of superlattices", "settings": "PAW at 520 eV. Each layer is relaxed in r²SCAN as a strained bulk crystal. Its band edges are those of a dielectric-dependent hybrid, which is PBE0 with its share of exact exchange set once to the inverse of the layer's electronic permittivity in r²SCAN. r²SCAN adds the shifts from a finer k-mesh and from spin–orbit coupling. The potentials at the atoms of an r²SCAN superlattice line up the two layers, whose middles are held while the interfaces relax, and the barriers are the mean of its two interfaces'."}, "check_against_measurements": {"summary": "The barrier for holes was compared with five measured junctions (Schafranek et al., 2011; Treske et al., 2015; Baniecki et al., 2017; Kim et al., 2019; Hoffmann et al., 2026), which are too few for a verdict. Two of the five are photoemission values that their authors think 0.3 and 0.4 eV too small, and two more junctions were left out since laboratories disagree. Its mean error was 0.58 eV in a value, more than the measured values' mean size of 0.34 eV, and 0.43 eV in a change between two junctions, which beats predicting no change (0.73 eV) only through one of the five. Two barriers calculated as 1.1 eV were measured as 0.16 and 0.30 eV, and one calculated as −0.54 eV as 0.15 eV. HSE06, which hadn't been chosen beforehand, did better on the same five, with 0.37 eV in a value and 0.16 eV in a change. The barrier for electrons did worse than predicting no change, with a mean error of 1.2 eV on six junctions, whose values were derived from valence offsets and gaps, or from tunnelling fits that their authors call underestimates (Kim et al., 2017 and 2019; Cho et al., 2021). Alloys and the gaps are unchecked.", "properties": {"barrier for holes": {"bar": "missed, with too few cases, an error in a change of 0.43 eV, against a bar of 0.35 and 0.73 for predicting no change, and an error in a value of 0.58 eV, against a bar of 0.17", "least_change_taken_as_resolved": "0.75 eV"}}, "failed": {"barrier for electrons": "an error in a change of 0.83 eV, against a bar of 0.13 and 0.27 for predicting no change"}}, "warnings": "An alloy is one small ordered cell, the interfaces are undoped, and the atoms don't vibrate. Whether a layer could be grown, or would relax its strain, separate or take another structure, is untested. Each bulk layer keeps a centre of inversion, so a ferroelectric is calculated unpolarised. The superlattice's free planes can polarise. In five junctions with a titanate, barring their moves in the plane changed the r²SCAN line-up by up to 0.05 eV. Relaxed in the DFT code's r²SCAN, eleven alloys' lattice constants lay from 0.1% below to 0.8% above the interpolated ones, so an alloy's strains can be out by that much. Two B cations in equal amounts are in rock-salt order, whose gap may be far from a random alloy's. The layers share an AO plane at one interface and a BO₂ plane at the other, and the barriers are the mean of the two. Those planes leave no charge even where the cations' valences differ, so any electron gas is left out.", "definitions": "The barrier for electrons is the second layer's conduction edge less the first's, and that for holes is the first's valence edge less the second's. Of the four methods, the last is the result, and the only one that the check against measurements speaks of. The substrate only sets the lattice in the plane. Strain is positive under tension, against a lattice that in an alloy is interpolated linearly between calculated ones.", "barriers_from_the_first_layer_into_the_second_eV": {"r²SCAN": {"electrons": 2.231, "holes": 0.855}, "HSE06": {"electrons": 2.366, "holes": 1.21}, "dielectric-dependent hybrid": {"electrons": 2.578, "holes": 1.434}, "that hybrid with spin–orbit coupling": {"electrons": 2.603, "holes": 1.44}}, "calculated_alignment": "straddling (type I)", "layers": [{"material": "Ca₀.₅Pb₀.₅TiO₃", "is_an_ordered_model_of_an_alloy": true, "strains_along_the_cell_vectors_in_the_plane_percent": [0.0, 0.0], "principal_strains_in_the_plane_percent": [0.0, 0.0], "strain_along_the_growth_percent": 0.21, "mean_bonds_A": {"Ti–O": 1.963}, "mean_B_O_B_angles_degrees": {"in the plane": 163.4, "across the plane": 162.0}, "electronic_permittivity_r2scan": 6.59, "share_of_exact_exchange": 0.152, "orbitals_of_the_edges_r2scan": {"valence": {"O 2p": 0.711, "Pb 6s": 0.286}, "conduction": {"O 2p": 0.008, "Ti 3d": 0.99}}, "gap_eV": {"r²SCAN": 1.48, "HSE06": 2.269, "dielectric-dependent hybrid": 2.252, "that hybrid with spin–orbit coupling": 2.221}, "structure_before_relaxing_A": {"symbols": ["O", "O", "O", "O", "O", "O", "O", "O", "O", "O", "O", "O", "Ti", "Ti", "Ti", "Ti", "Ca", "Pb", "Ca", "Pb"], "cell": [[5.483, 0.0, 0.0], [0.0, 5.483, 0.0], [0.0, 0.0, 7.754]], "positions": [[1.233675, 1.507825, -0.193853], [3.975175, 1.233675, 0.193853], [1.507825, 4.249325, -0.193853], [4.249325, 3.975175, 0.193853], [0.274145, 0.0, 1.9385], [2.467355, 2.7415, 1.9385], [1.233675, 1.507825, 4.070853], [3.975175, 1.233675, 3.683147], [1.507825, 4.249325, 4.070853], [4.249325, 3.975175, 3.683147], [-0.274145, 0.0, 5.8155], [3.015645, 2.7415, 5.8155], [0.0, 0.0, 0.0], [2.7415, 2.7415, 0.0], [0.0, 0.0, 3.877], [2.7415, 2.7415, 3.877], [2.7415, 0.0, 1.9385], [0.0, 2.7415, 1.9385], [2.7415, 0.0, 5.8155], [0.0, 2.7415, 5.8155]]}, "structure_after_relaxing_A": {"symbols": ["O", "O", "O", "O", "O", "O", "O", "O", "O", "O", "O", "O", "Ti", "Ti", "Ti", "Ti", "Ca", "Pb", "Ca", "Pb"], "cell": [[5.483, 0.0, 0.0], [0.0, 5.483, 0.0], [0.0, 0.0, 7.770017]], "positions": [[1.258987, 1.482702, 7.64466], [3.942159, 1.200659, 0.275511], [1.540841, 4.282341, 7.494506], [4.224013, 4.000298, 0.125357], [0.316321, -0.082954, 1.942504], [2.507193, 2.912095, 1.942504], [1.258987, 1.482702, 4.010365], [3.942159, 1.200659, 3.609498], [1.540841, 4.282341, 4.160519], [4.224013, 4.000298, 3.759652], [5.166679, 0.082954, 5.827513], [2.975807, 2.570905, 5.827513], [-0.0, -0.0, 0.0], [2.7415, 2.7415, 0.0], [-0.0, -0.0, 3.885008], [2.7415, 2.7415, 3.885008], [2.731807, -0.114034, 1.942504], [-0.035081, 2.679657, 1.942504], [2.751193, 0.114034, 5.827513], [0.035081, 2.803343, 5.827513]]}}, {"material": "LaAl₀.₂₅Sc₀.₇₅O₃", "is_an_ordered_model_of_an_alloy": true, "strains_along_the_cell_vectors_in_the_plane_percent": [-2.78, -2.78], "principal_strains_in_the_plane_percent": [-2.78, -2.78], "strain_along_the_growth_percent": 2.76, "mean_bonds_A": {"Al–O": 1.929, "Sc–O": 2.066}, "mean_B_O_B_angles_degrees": {"in the plane": 151.8, "across the plane": 156.3}, "electronic_permittivity_r2scan": 4.62, "share_of_exact_exchange": 0.217, "orbitals_of_the_edges_r2scan": {"valence": {"O 2p": 0.968, "Sc 3p": 0.006, "La 5p": 0.009, "La 5d": 0.011, "La 4f": 0.006}, "conduction": {"O 2p": 0.043, "Sc 3d": 0.547, "La 5d": 0.182, "La 4f": 0.226}}, "gap_eV": {"r²SCAN": 4.565, "HSE06": 5.844, "dielectric-dependent hybrid": 6.264, "that hybrid with spin–orbit coupling": 6.263}, "structure_before_relaxing_A": {"symbols": ["O", "O", "O", "O", "O", "O", "O", "O", "O", "O", "O", "O", "Al", "Sc", "Sc", "Sc", "La", "La", "La", "La"], "cell": [[5.483, 0.0, 0.0], [0.0, 5.483, 0.0], [0.0, 0.0, 8.113273]], "positions": [[1.233675, 1.507825, -0.202811], [3.975175, 1.233675, 0.202811], [1.507825, 4.249325, -0.202811], [4.249325, 3.975175, 0.202811], [0.274179, 0.0, 2.028318], [2.467321, 2.7415, 2.028318], [1.233675, 1.507825, 4.259447], [3.975175, 1.233675, 3.853826], [1.507825, 4.249325, 4.259447], [4.249325, 3.975175, 3.853826], [-0.274179, 0.0, 6.084955], [3.015679, 2.7415, 6.084955], [0.0, 0.0, 0.0], [2.7415, 2.7415, 0.0], [0.0, 0.0, 4.056637], [2.7415, 2.7415, 4.056637], [2.7415, 0.0, 2.028318], [0.0, 2.7415, 2.028318], [2.7415, 0.0, 6.084955], [0.0, 2.7415, 6.084955]]}, "structure_after_relaxing_A": {"symbols": ["O", "O", "O", "O", "O", "O", "O", "O", "O", "O", "O", "O", "Al", "Sc", "Sc", "Sc", "La", "La", "La", "La"], "cell": [[5.483, 0.0, 0.0], [0.0, 5.483, 0.0], [0.037007, 0.031503, 8.19727]], "positions": [[1.185114, 1.499716, 7.87584], [4.030718, 1.158401, 0.3217], [1.489289, 4.356103, 7.87557], [4.334894, 4.014787, 0.32143], [0.432832, 0.087795, 1.962691], [2.33148, 2.83138, 2.035595], [1.070645, 1.703648, 4.471161], [3.814358, 1.065627, 3.719875], [1.705649, 4.448877, 4.477394], [4.449362, 3.810855, 3.726109], [5.087175, -0.056291, 6.234579], [3.188527, 2.683124, 6.161675], [0.0, 0.0, -0.0], [2.7415, 2.7415, -0.0], [0.018504, 0.015752, 4.098635], [2.760004, 2.757252, 4.098635], [2.800763, -0.140505, 1.993896], [-0.032805, 2.584995, 1.987385], [2.719244, 0.172008, 6.203374], [0.069812, 2.929509, 6.209885]]}}], "superlattice": {"thicknesses_A": {"Ca₀.₅Pb₀.₅TiO₃": 21.4, "LaAl₀.₂₅Sc₀.₇₅O₃": 26.6}, "atoms_held": [1, 3, 6, 8, 11, 14, 17, 20, 23, 26, 29, 31, 34, 36, 39, 42, 45, 48, 51, 53, 56, 59, 63, 66, 70, 73, 76, 79, 82, 85, 89, 92, 95, 98, 102, 105, 108, 111, 115, 118], "structure_before_relaxing_A": {"symbols": ["O", "O", "O", "O", "O", "O", "O", "O", "O", "O", "O", "O", "O", "O", "O", "O", "O", "O", "O", "O", "O", "O", "O", "O", "O", "O", "O", "O", "O", "O", "O", "O", "O", "Ti", "Ti", "Ti", "Ti", "Ti", "Ti", "Ti", "Ti", "Ti", "Ti", "Ti", "Ca", "Ca", "Ca", "Pb", "Pb", "Pb", "Ca", "Ca", "Pb", "Pb", "Pb", "O", "O", "O", "O", "O", "O", "O", "O", "O", "O", "O", "O", "O", "O", "O", "O", "O", "O", "O", "O", "O", "O", "O", "O", "O", "O", "O", "O", "O", "O", "O", "O", "O", "O", "O", "O", "O", "O", "O", "Al", "Al", "Al", "Sc", "Sc", "Sc", "Sc", "Sc", "Sc", "Sc", "Sc", "Sc", "Sc", "La", "La", "La", "La", "La", "La", "La", "La", "La", "La", "La", "La", "La"], "cell": [[5.483, 0.0, 0.0], [0.0, 5.483, 0.0], [0.120273, 0.102385, 48.008674]], "positions": [[1.37926, 1.585087, 47.883317], [1.258987, 1.482702, 7.64466], [1.258987, 1.482702, 15.414677], [3.942159, 1.200659, 8.045528], [3.942159, 1.200659, 15.815545], [1.661114, 4.384726, 47.733163], [1.540841, 4.282341, 7.494506], [1.540841, 4.282341, 15.264523], [4.224013, 4.000298, 7.895374], [4.224013, 4.000298, 15.665391], [0.316321, 5.400046, 1.942504], [0.316321, 5.400046, 9.712521], [0.316321, 5.400046, 17.482538], [2.507193, 2.912095, 1.942504], [2.507193, 2.912095, 9.712521], [2.507193, 2.912095, 17.482538], [1.258987, 1.482702, 4.010365], [1.258987, 1.482702, 11.780382], [1.258987, 1.482702, 19.550399], [3.942159, 1.200659, 3.609498], [3.942159, 1.200659, 11.379515], [3.942159, 1.200659, 19.149532], [1.540841, 4.282341, 4.160519], [1.540841, 4.282341, 11.930536], [1.540841, 4.282341, 19.700553], [4.224013, 4.000298, 3.759652], [4.224013, 4.000298, 11.529669], [4.224013, 4.000298, 19.299686], [5.166679, 0.082954, 5.827513], [5.166679, 0.082954, 13.59753], [2.975807, 2.570905, 5.827513], [2.975807, 2.570905, 13.59753], [2.975807, 2.570905, 21.367547], [-0.0, -0.0, 0.0], [5.483, 5.483, 7.770017], [5.483, 5.483, 15.540034], [2.7415, 2.7415, 7.770017], [2.7415, 2.7415, 15.540034], [5.483, 5.483, 3.885008], [5.483, 5.483, 11.655025], [5.483, 5.483, 19.425042], [2.7415, 2.7415, 3.885008], [2.7415, 2.7415, 11.655025], [2.7415, 2.7415, 19.425042], [2.731807, 5.368966, 1.942504], [2.731807, 5.368966, 9.712521], [2.731807, 5.368966, 17.482538], [5.447919, 2.679657, 1.942504], [5.447919, 2.679657, 9.712521], [5.447919, 2.679657, 17.482538], [2.751193, 0.114034, 5.827513], [2.751193, 0.114034, 13.59753], [0.035081, 2.803343, 5.827513], [0.035081, 2.803343, 13.59753], [5.518081, 2.803343, 21.367547], [1.157359, 1.476088, 23.095434], [1.194366, 1.507591, 31.292704], [1.231373, 1.539094, 39.489974], [4.03997, 1.166276, 23.738564], [4.076977, 1.197779, 31.935834], [4.113984, 1.229282, 40.133104], [4.030718, 1.158401, 0.3217], [1.461534, 4.332475, 23.095164], [1.498541, 4.363978, 31.292434], [1.535548, 4.395481, 39.489704], [4.344146, 4.022662, 23.738294], [4.381153, 4.054165, 31.935564], [4.41816, 4.085668, 40.132834], [4.334894, 4.014787, 0.32143], [0.442084, 0.09567, 25.379555], [0.479091, 0.127173, 33.576825], [0.516098, 0.158676, 41.774095], [2.340732, 2.839255, 25.452459], [2.377739, 2.870758, 33.649729], [2.414746, 2.902261, 41.846999], [1.079897, 1.711523, 27.888025], [1.116904, 1.743026, 36.085295], [1.153911, 1.774529, 44.282565], [3.82361, 1.073502, 27.136739], [3.860617, 1.105005, 35.334009], [3.897624, 1.136508, 43.531279], [1.714901, 4.456752, 27.894258], [1.751908, 4.488255, 36.091528], [1.788915, 4.519758, 44.288798], [4.458614, 3.81873, 27.142973], [4.495621, 3.850233, 35.340243], [4.532628, 3.881736, 43.537513], [5.05942, 5.403081, 21.454173], [5.096427, 5.434584, 29.651443], [5.133434, 5.466087, 37.848713], [5.170441, 5.49759, 46.045983], [3.197779, 2.690999, 29.578539], [3.234786, 2.722502, 37.775809], [3.271793, 2.754005, 45.973079], [5.492252, 5.490875, 23.416864], [5.529259, 5.522378, 31.614134], [5.566266, 5.553881, 39.811404], [2.750752, 2.749375, 23.416864], [2.787759, 2.780878, 31.614134], [2.824766, 2.812381, 39.811404], [2.7415, 2.7415, 0.0], [5.510756, 5.506627, 27.515499], [5.547763, 5.53813, 35.712769], [5.58477, 5.569633, 43.910039], [2.769256, 2.765127, 27.515499], [2.806263, 2.79663, 35.712769], [2.84327, 2.828133, 43.910039], [2.810015, 5.35037, 25.41076], [2.847022, 5.381873, 33.60803], [2.884029, 5.413376, 41.8053], [5.459447, 2.59287, 25.404249], [5.496454, 2.624373, 33.601519], [5.533461, 2.655876, 41.798789], [2.691489, 0.14838, 21.422968], [2.728496, 0.179883, 29.620238], [2.765503, 0.211386, 37.817508], [2.80251, 0.242889, 46.014778], [0.079064, 2.937384, 29.626749], [0.116071, 2.968887, 37.824019], [0.153078, 3.00039, 46.021289]]}, "structure_after_relaxing_A": {"symbols": ["O", "O", "O", "O", "O", "O", "O", "O", "O", "O", "O", "O", "O", "O", "O", "O", "O", "O", "O", "O", "O", "O", "O", "O", "O", "O", "O", "O", "O", "O", "O", "O", "O", "Ti", "Ti", "Ti", "Ti", "Ti", "Ti", "Ti", "Ti", "Ti", "Ti", "Ti", "Ca", "Ca", "Ca", "Pb", "Pb", "Pb", "Ca", "Ca", "Pb", "Pb", "Pb", "O", "O", "O", "O", "O", "O", "O", "O", "O", "O", "O", "O", "O", "O", "O", "O", "O", "O", "O", "O", "O", "O", "O", "O", "O", "O", "O", "O", "O", "O", "O", "O", "O", "O", "O", "O", "O", "O", "O", "Al", "Al", "Al", "Sc", "Sc", "Sc", "Sc", "Sc", "Sc", "Sc", "Sc", "Sc", "Sc", "La", "La", "La", "La", "La", "La", "La", "La", "La", "La", "La", "La", "La"], "cell": [[5.483, 0.0, 0.0], [0.0, 5.483, 0.0], [0.120273, 0.102385, 48.008674]], "positions": [[1.200788, 1.608278, 47.611192], [1.258987, 1.482702, 7.64466], [1.247543, 1.496635, 15.409092], [3.942159, 1.200659, 8.045528], [3.934166, 1.195213, 15.81152], [1.608562, 4.419692, 47.590791], [1.540841, 4.282341, 7.494506], [1.553473, 4.293916, 15.276685], [4.224013, 4.000298, 7.895374], [4.233092, 3.990295, 15.689623], [0.372024, 5.42034, 1.928874], [0.316321, 5.400046, 9.712521], [0.320146, 5.424976, 17.483955], [2.466861, 2.930745, 2.031712], [2.507193, 2.912095, 9.712521], [2.481163, 2.876142, 17.476936], [1.292816, 1.465222, 4.053386], [1.258987, 1.482702, 11.780382], [1.285771, 1.42739, 19.632989], [3.975394, 1.216292, 3.637804], [3.942159, 1.200659, 11.379515], [3.940125, 1.213258, 19.17122], [1.551576, 4.29505, 4.20453], [1.540841, 4.282341, 11.930536], [1.476084, 4.238492, 19.685591], [4.245839, 4.017219, 3.740705], [4.224013, 4.000298, 11.529669], [4.142704, 4.059913, 19.255985], [5.160443, 0.076276, 5.834984], [5.166679, 0.082954, 13.59753], [2.993237, 2.580707, 5.8538], [2.975807, 2.570905, 13.59753], [3.00066, 2.659035, 21.329344], [-0.05609, -0.0016, 0.022343], [5.483, 5.483, 7.770017], [5.486401, 5.484288, 15.558397], [2.7415, 2.7415, 7.770017], [2.73956, 2.733758, 15.535436], [5.49612, 5.470731, 3.913325], [5.483, 5.483, 11.655025], [5.454724, 5.492007, 19.470546], [2.735393, 2.720667, 3.897063], [2.7415, 2.7415, 11.655025], [2.745806, 2.750476, 19.414974], [2.74452, 5.343271, 2.087874], [2.731807, 5.368966, 9.712521], [2.731491, 5.365018, 17.460284], [5.439658, 2.686602, 1.946455], [5.447919, 2.679657, 9.712521], [5.451116, 2.694214, 17.488258], [2.752566, 0.121929, 5.867782], [2.751193, 0.114034, 13.59753], [0.03418, 2.807315, 5.840928], [0.035081, 2.803343, 13.59753], [5.546114, 2.798798, 21.539481], [1.236173, 1.406948, 23.194806], [1.194366, 1.507591, 31.292704], [1.231792, 1.534997, 39.485904], [4.077176, 1.168879, 23.704023], [4.076977, 1.197779, 31.935834], [4.111936, 1.231177, 40.115291], [3.83864, 0.996168, 0.296361], [1.492197, 4.333823, 23.139557], [1.498541, 4.363978, 31.292434], [1.530345, 4.391529, 39.474007], [4.343854, 4.046175, 23.707538], [4.381153, 4.054165, 31.935564], [4.410448, 4.08636, 40.111194], [4.379211, 3.881486, 0.084051], [0.424232, 0.068032, 25.397894], [0.479091, 0.127173, 33.576825], [0.502554, 0.141473, 41.737591], [2.36851, 2.846229, 25.447064], [2.377739, 2.870758, 33.649729], [2.410257, 2.915273, 41.820292], [1.078497, 1.715422, 27.869231], [1.116904, 1.743026, 36.085295], [1.139763, 1.774769, 44.186403], [3.817626, 1.062349, 27.135824], [3.860617, 1.105005, 35.334009], [3.891994, 1.137799, 43.473707], [1.721781, 4.45688, 27.893889], [1.751908, 4.488255, 36.091528], [1.77, 4.509432, 44.254779], [4.478816, 3.799781, 27.156648], [4.495621, 3.850233, 35.340243], [4.525698, 3.87552, 43.527072], [5.154368, 5.504428, 21.397046], [5.099233, 5.436276, 29.651797], [5.133434, 5.466087, 37.848713], [5.163668, 5.537716, 45.967721], [3.198123, 2.686649, 29.577679], [3.234786, 2.722502, 37.775809], [3.248547, 2.698297, 45.937346], [5.529191, 5.477423, 23.459971], [5.529259, 5.522378, 31.614134], [5.560618, 5.551346, 39.793766], [2.764638, 2.737298, 23.408386], [2.787759, 2.780878, 31.614134], [2.822628, 2.812019, 39.79703], [2.721407, 2.725847, -0.001674], [5.509983, 5.504279, 27.519339], [5.547763, 5.53813, 35.712769], [5.579123, 5.572868, 43.842542], [2.777446, 2.766136, 27.513881], [2.806263, 2.79663, 35.712769], [2.833725, 2.821887, 43.875609], [2.807123, 5.36351, 25.392614], [2.847022, 5.381873, 33.60803], [2.871333, 5.411955, 41.769621], [5.477518, 2.603552, 25.403175], [5.496454, 2.624373, 33.601519], [5.530479, 2.655635, 41.775087], [2.707169, 0.079217, 21.430954], [2.730337, 0.179523, 29.620299], [2.765503, 0.211386, 37.817508], [2.792855, 0.246718, 45.973892], [0.082258, 2.936003, 29.621427], [0.116071, 2.968887, 37.824019], [0.133757, 3.021941, 45.925028]]}}, "run_times": ["r²SCAN relaxation of a strained layer in the DFT code, 4 runs (20 atoms): 65 to 126 s each on 16 vCPUs (Intel Xeon).", "r²SCAN bands and permittivity of a strained layer in the DFT code, 2 runs (20 atoms): 130 to 206 s each on 16 vCPUs (Intel Xeon).", "r²SCAN, HSE06, dielectric-dependent hybrid and spin–orbit levels of a strained layer in the DFT code, 2 runs (20 atoms): 116 to 128 s each on 16 vCPUs (AMD EPYC).", "r²SCAN relaxation of the superlattice (120 atoms): 333 s on 16 vCPUs (Intel Xeon)."]}